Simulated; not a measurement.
{"formula": "YCu2Zn", "space_group": "Pnma", "property": "Bader charges", "method": {"name": "r²SCAN, with Bader's analysis of the density", "program": "our DFT code", "known_error": "In our tests on over 100 crystals, our DFT code's and VASP's mean charges of an element differed by 0.01 e in the median, and by about 0.3 e at most, in perchlorates, where our DFT code's match a calculation with all the electrons."}, "notes": ["A Bader charge is not an oxidation state: in a salt it's usually smaller, and in an alloy it also counts how the atoms share the space.", "Our own script averages the atoms' charges, and gives any maximum of the density on a bond between two like atoms of a non-metal or metalloid to those atoms.", "Electrons between the atoms, as in an electride, count as an atom's unless the density has a maximum there."], "structure": {"cell": {"a": 6.939, "b": 4.08, "c": 9.364}, "sites": [["Y", "4c", 0.2253, 0.25, 0.182], ["Cu", "4c", 0.0704, 0.25, 0.8835], ["Cu", "4c", 0.2617, 0.25, 0.4713], ["Zn", "4c", 0.4472, 0.25, 0.8963]], "relaxed_in": "r²SCAN", "starting_structure": "a calculated one from the Alexandria database"}, "values": {"mean_charges_e": {"Y": 1.64, "Cu": -0.63, "Zn": -0.37}, "mean_basin_volumes_Å3": {"Y": 15.4, "Cu": 16.7, "Zn": 17.6}}, "ground_state": {"method": "r²SCAN", "program": "our DFT code", "energy_above_hull_meV_per_atom": 22, "magnetic_order": "none"}, "run_times": {"this_property": ["Our DFT code, r²SCAN single point with Bader charges (16 atoms, 360 k-points): 27 s on 16 vCPUs (AMD EPYC)."]}}